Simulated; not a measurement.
{"series": "MoOCl* → MoO* + Cl*, on the clean faces of conductors", "what_changes": "the face", "about": "These values are gathered from the members' own records, and the series may have further members that aren't given here. A pair of members is compared in the methods that have both. The methods disagree on it if two put it in opposite orders, each by more than any stated margin, and it's otherwise too close to tell if one is within that margin. Signs are counted likewise. A percentage is null where the mean size is within the margin. Agreement between methods doesn't show that they're right.", "quantities": [{"quantity": "the reaction's energy, in eV", "methods_and_checks": ["Plane-wave PAW DFT. rev-vdW-DF2 made the structures and vibrations, from starts that learned potentials proposed, and r²SCAN+rVV10, optB88-vdW and RPBE are single points on those structures. optB88-vdW is close kin to rev-vdW-DF2, so their agreement shows little, and RPBE has no dispersion, so it binds large fragments too weakly. A star marks what is adsorbed. Each fragment is alone in its cell on a clean face, where a film that grows is crowded and rough. Energies are electronic, with no zero-point energy unless they say so. Against 9 binding energies of H, O and small molecules on Ru, Rh and Ir, derived from measurements, the mean absolute error was 0.33 eV (29% of the mean size) in rev-vdW-DF2, 0.49 (43%) in r²SCAN+rVV10, 0.33 (29%) in optB88-vdW and 0.29 (25%) in RPBE. In rev-vdW-DF2, all of them were too strong. RPBE's error is mostly that of NH₃ and two alkanes, which it binds too weakly or not at all. In rev-vdW-DF2, 7 differences between them of over 0.2 eV (0.61 on average) were 25% off, and 100% had the right sign. So rev-vdW-DF2 missed our pass mark (0.2 eV and 25%, with differences under 50% off and 85% right in sign). Trends between faces are barely tested. No measured case had a halogen, a precursor or a large ligand, or was on Mo or a compound. In all 26 whole reactions that were checked against tabulated enthalpies (of metal halides, carbonyls and RuO₄), all four methods put the way from the gaseous precursor to the film too far uphill, by a mean 1.6 to 1.9 eV a molecule (47% to 57% of the mean size). Their spread doesn't show this error, and how it's shared among the steps is unknown."], "members": [{"member": "Mo(110)", "rev-vdW-DF2": 0.16, "r²SCAN+rVV10": 0.13, "optB88-vdW": 0.18, "RPBE": 0.25}, {"member": "Mo(111)", "rev-vdW-DF2": 0.07, "r²SCAN+rVV10": 0.07, "optB88-vdW": 0.07, "RPBE": -0.01}, {"member": "Mo(321)", "rev-vdW-DF2": -0.42, "r²SCAN+rVV10": -0.52, "optB88-vdW": -0.42, "RPBE": -0.53}, {"member": "Mo₃Si(110)", "rev-vdW-DF2": 0.6, "r²SCAN+rVV10": 0.75, "optB88-vdW": 0.62, "RPBE": 0.63}, {"member": "Mo₅Si₃(110)", "rev-vdW-DF2": 0.12, "r²SCAN+rVV10": 0.19, "optB88-vdW": 0.1, "RPBE": -0.26}, {"member": "hexagonal MoSi₂(10-11)", "rev-vdW-DF2": 0.29, "r²SCAN+rVV10": 0.24, "optB88-vdW": 0.28, "RPBE": 0.32}, {"member": "tetragonal MoSi₂(110)", "rev-vdW-DF2": 1.26, "r²SCAN+rVV10": 1.41, "optB88-vdW": 1.23, "RPBE": 1.22}, {"member": "tetragonal MoSi₂(112)", "rev-vdW-DF2": 0.13, "r²SCAN+rVV10": 0.14, "optB88-vdW": 0.14, "RPBE": 0.02}, {"member": "β-Mo₂N(001)", "rev-vdW-DF2": 0.91, "r²SCAN+rVV10": 1.02, "optB88-vdW": 0.89, "RPBE": 1.0}], "agreement": {"margin": 0.05, "all methods but RPBE": {"on_each_member's_sign": {"agree": 9, "disagree": 0}, "on_each_pair's_order": {"agree": 31, "disagree": 1, "too_close_to_tell": 4}}, "all methods": {"on_each_member's_sign": {"agree": 6, "disagree": 1, "too_close_to_tell": 2}, "on_each_pair's_order": {"agree": 30, "disagree": 2, "too_close_to_tell": 4}}, "r²SCAN+rVV10 against rev-vdW-DF2": {"on_each_member's_sign": {"agree": 9, "disagree": 0}, "on_each_pair's_order": {"agree": 31, "disagree": 0, "too_close_to_tell": 5}, "mean_difference": 0.0344, "mean_absolute_difference_as_percent_of_the_mean_size": 16.9, "mean_absolute_difference_in_changes_between_members_as_percent_of_their_mean_size": 18.8}, "optB88-vdW against rev-vdW-DF2": {"on_each_member's_sign": {"agree": 9, "disagree": 0}, "on_each_pair's_order": {"agree": 32, "disagree": 0, "too_close_to_tell": 4}, "mean_difference": -0.00333, "mean_absolute_difference_as_percent_of_the_mean_size": 3.3, "mean_absolute_difference_in_changes_between_members_as_percent_of_their_mean_size": 3.8}, "RPBE against rev-vdW-DF2": {"on_each_member's_sign": {"agree": 6, "disagree": 1, "too_close_to_tell": 2}, "on_each_pair's_order": {"agree": 31, "disagree": 0, "too_close_to_tell": 5}, "mean_difference": -0.0533, "mean_absolute_difference_as_percent_of_the_mean_size": 24.2, "mean_absolute_difference_in_changes_between_members_as_percent_of_their_mean_size": 27.7}}}, {"quantity": "the barrier, as the rise from the reactants to the highest of them, the top and the products, in eV", "methods_and_checks": ["Plane-wave PAW DFT. rev-vdW-DF2 made the structures and vibrations, from starts that learned potentials proposed, and r²SCAN+rVV10, optB88-vdW and RPBE are single points on those structures. optB88-vdW is close kin to rev-vdW-DF2, so their agreement shows little, and RPBE has no dispersion, so it binds large fragments too weakly. A star marks what is adsorbed. Each fragment is alone in its cell on a clean face, where a film that grows is crowded and rough. Energies are electronic, with no zero-point energy unless they say so. Against 15 barriers of small molecules on Ru, Rh, Ir and NiAl, derived from measurements (three are those of functionals that match molecular beams, one of them RPBE), the mean absolute error was 0.41 eV (46% of the mean size) in rev-vdW-DF2, 0.50 (55%) in r²SCAN+rVV10, 0.35 (39%) in optB88-vdW and 0.16 (18%) in RPBE. On average rev-vdW-DF2 put the 7 from the gas 0.56 eV (77%) too low, the 5 splittings on the surface 0.29 eV (31%) too low and the 3 recombinations 0.28 eV (22%) too high. In rev-vdW-DF2, 29 differences between them of over 0.2 eV (0.87 on average) were 58% off, and 86% had the right sign. So rev-vdW-DF2 missed our pass mark (0.2 eV and 25%, with differences under 50% off and 85% right in sign). RPBE met it. Trends between faces are barely tested. No measured case had a halogen, a precursor or a large ligand, or was on Mo or a silicide. In all 26 whole reactions that were checked against tabulated enthalpies (of metal halides, carbonyls and RuO₄), all four methods put the way from the gaseous precursor to the film too far uphill, by a mean 1.6 to 1.9 eV a molecule (47% to 57% of the mean size). Their spread doesn't show this error, and how it's shared among the steps is unknown."], "members": [{"member": "Mo(110)", "rev-vdW-DF2": 0.39, "r²SCAN+rVV10": 0.39, "optB88-vdW": 0.39, "RPBE": 0.45}, {"member": "Mo(111)", "rev-vdW-DF2": 0.33, "r²SCAN+rVV10": 0.37, "optB88-vdW": 0.34, "RPBE": 0.3}, {"member": "Mo(321)", "rev-vdW-DF2": 0.11, "r²SCAN+rVV10": 0.06, "optB88-vdW": 0.13, "RPBE": 0.13}, {"member": "Mo₃Si(110)", "r²SCAN+rVV10": 0.97, "optB88-vdW": 0.89, "RPBE": 1.02}, {"member": "Mo₅Si₃(110)", "note": "On the lowest proposed path DFT found no saddle, and its products relaxed straight back to the reactants. The path may rise further, so the barrier is a lower bound for it.", "rev-vdW-DF2": 0.19, "r²SCAN+rVV10": 0.21, "optB88-vdW": 0.17, "RPBE": 0.14}, {"member": "hexagonal MoSi₂(10-11)", "rev-vdW-DF2": 0.93, "r²SCAN+rVV10": 0.91, "optB88-vdW": 0.95, "RPBE": 0.86}, {"member": "tetragonal MoSi₂(110)", "rev-vdW-DF2": 1.85, "r²SCAN+rVV10": 2.0, "optB88-vdW": 1.82, "RPBE": 1.75}, {"member": "tetragonal MoSi₂(112)", "rev-vdW-DF2": 0.74, "r²SCAN+rVV10": 0.86, "optB88-vdW": 0.75, "RPBE": 0.74}, {"member": "β-Mo₂N(001)", "note": "On a rigid slab the saddle has no imaginary mode, so its lowest one is left out of the rates.", "rev-vdW-DF2": 1.07, "r²SCAN+rVV10": 1.21, "optB88-vdW": 1.05, "RPBE": 1.17}]}]}